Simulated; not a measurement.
{"formula": "K2Sr2USe6", "space_group": "C2/m", "property": "orbital make-up of the electronic states", "method": {"name": "r²SCAN+rVV10, with Löwdin's projections of the states", "program": "our DFT code", "known_error": "In our tests on 61 crystals, our DFT code and VASP agreed within 0.05 eV on a centre and 1 point on a share nine times in ten, but another choice of orbitals often changes a share by 10 to 60% of itself, and typically moves a centre by 0.1 eV, or by 0.3 for an early metal's d and 0.7 for a metal's p."}, "notes": ["Our DFT code projects the states on free atoms' orbitals, made orthogonal by Löwdin's method, and our own script averages over energy, so counts and shares are approximate.", "A shell's centre is the mean energy of the middle 80% of its filled states, over all its element's atoms, and its marks are the means around their 10% and 90% points. Its count includes its share of the bonds, so a formally empty shell has one too.", "Energies are from the valence-band top, and states are counted down to −12 eV, or −17 for K 3p, U 6d and Se 4p. A shell may have gaps between its marks, so its centre is a mean and needn't be a level. Weight in a distant band can pull a mark far out, and the centre too.", "In reality the 5f states of U are much changed by spin–orbit coupling and by correlation, which are left out, so their figures are only a rough guide.", "The shares of the highest filled and the lowest empty state are means over any states that are degenerate with them. Those within 0.3 eV can differ, since a flatter band nearby can outweigh that state.", "The rest of the states lies in shells that aren't named, such as most elements' outer s, or in no orbital, as between the atoms. Most metals' empty p shells aren't projected on, so their neighbours' counts and shares take in part of that weight.", "The empty d shell of Sr is projected on for the shares, and not for the counts.", "The d shells of Sr and U are wide enough to take in part of the neighbours' states, so their weight in the filled states can be too high.", "These states are calculated without spin–orbit coupling, which would split Se 4p.", "The remaining notes are on the crystal's structure and ground state.", "With spin–orbit coupling a gap in r²SCAN+rVV10 is usually too narrow, so it needn't be nearer the real one than the gap without."], "caution": "The crystal's structure or ground state is in some doubt; see the notes after the results.", "values": {"filled_shells": {"K 3p": {"electrons_per_atom": 6.0, "centre_eV": -13.07, "lower_mark_eV": -13.1, "upper_mark_eV": -12.9}, "U 6d": {"electrons_per_atom": 2.9, "centre_eV": null, "lower_mark_eV": null, "upper_mark_eV": -1.7}, "U 5f": {"electrons_per_atom": 2.8, "centre_eV": -0.9, "lower_mark_eV": -1.4, "upper_mark_eV": -0.7}, "Se 4p": {"electrons_per_atom": 4.8, "centre_eV": -1.31, "lower_mark_eV": -2.4, "upper_mark_eV": -0.4}}, "shares_within_0.3_eV_of_the_valence_band_top_percent": {"Se 4p": 93, "Sr 4d": 4, "U 5f": 1, "the rest": 2}, "shares_within_0.3_eV_of_the_conduction_band_bottom_percent": {"U 5f": 99}, "shares_of_the_highest_filled_state_percent": {"Se 4p": 97, "Sr 4d": 1, "the rest": 2}, "shares_of_the_lowest_empty_state_percent": {"U 5f": 99, "Sr 4d": 1}}, "structure": {"cell": {"a": 7.593, "b": 12.774, "c": 7.952, "beta": 109.17}, "sites": [["K", "4g", 0, 0.1773, 0], ["Sr", "4h", 0, 0.3355, 0.5], ["U", "2c", 0, 0, 0.5], ["Se", "4i", 0.2176, 0, 0.2913], ["Se", "8j", 0.2206, 0.1486, 0.7096]], "relaxed_in": "r²SCAN+rVV10", "starting_structure": "a calculated one from the Alexandria database"}, "ground_state": {"method": "r²SCAN+rVV10", "program": "our DFT code", "energy_above_hull_meV_per_atom": 83, "magnetic_order": "none"}, "notes_on_the_results": {"notes": ["Part of U 6d lies far down, among the s bands, which pull its lower mark down to −11.5 eV, and can pull its centre too, which comes out at −3.61 eV, so neither is given as a value.", "The highest energy at which K 3p holds most of the states is −12.98 eV, and the next band begins 0.95 eV above that.", "The remaining notes are on the crystal's structure and ground state.", "At its size, the gap in r²SCAN+rVV10 is typically 20 to 40% too narrow, by our tests, and can be under half the real one."]}, "run_times": {"this_property": ["Our DFT code, r²SCAN+rVV10 single point with density of states, 2 runs (11 atoms, 100 k-points, 648-point k-mesh for the density of states): 42 to 82 s each on 16 vCPUs (Intel Xeon).", "Of these, the runs added for the analysis of the shells (methods run: r²SCAN+rVV10) used 11 vCPU-minutes.", "Of these, the runs added for the analysis of the band edges (methods run: r²SCAN+rVV10) used 22 vCPU-minutes.", "A calculation may also rest on runs that weren't added for it."]}}